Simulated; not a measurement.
{"formula": "WFeIr2", "space_group": "Pmmm", "property": "optical response and colour of a metal", "method": {"name": "r²SCAN", "program": "dft", "known_error": "In our tests on 21 metals, its reflectance near 633 nm missed the measured one by 4 percentage points in the median, but by 19 to 28 in copper, TiN and AuAl₂, and in an earlier test by 38 in VN."}, "notes": ["The spectrum is that of independent particles, without local fields or spin–orbit coupling. The free electrons' damping isn't calculated, but taken as 0.1 eV. The transitions between bands are smeared by 0.1 eV, and their lifetimes, which would smooth peaks and dips, are left out.", "A reflectance is a flat surface's at normal incidence, and the colour is that of its mirror reflection in daylight. They and ε are means over polarisations. The film is free-standing and has that mean ε, and the sunlight is AM1.5G. The sphere is far smaller than the wavelength, and a value for a range is a mean over photon energy.", "These are the figures of the magnetic order that is given, and can change much with that order. The plasma energy and colour can be far off if the moments are false.", "The lowest plasmon is taken as the first energy at which ε₁ rises through zero with an ε₂ under 2, or under 5 if that zero is sharp.", "The remaining notes are on the crystal's structure and ground state.", "r²SCAN puts the magnetic metals Cr, Fe and Co too low in energy beside many of their compounds, so one that has been made can seem unstable, most of all where that element is among its competing phases.", "r²SCAN can give a metal moments that are too large, or that the real one lacks, and can choose the wrong order."], "structure": {"cell": {"a": 2.753, "b": 3.744, "c": 5.473}, "sites": [["W", "1a", 0, 0, 0], ["Fe", "1c", 0, 0, 0.5], ["Ir", "2t", 0.5, 0.5, 0.2568]], "relaxed_in": "r²SCAN", "starting_structure": "a calculated one from the Alexandria database"}, "values": {"unscreened_plasma_energy_of_free_electrons_eV": 6.29, "least_unscreened_plasma_energy_over_polarisations_eV": 5.3, "polarisation_of_plasmon_and_onset": "along a", "lowest_plasmon_eV": null, "interband_onset_eV": null, "reflectance_percent": {"450 nm": 62, "550 nm": 60, "633 nm": 59, "650 nm": 58}, "permittivity_at_633_nm": {"ε1": 11, "ε2": 34}, "interband_ε2": {"0.5 eV": 49, "0.75 eV": 32, "1 eV": 26, "1.25 eV": 24, "1.5 eV": 26, "2 eV": 34, "3 eV": 24, "5 eV": 11}, "colour_CIELAB": {"L*": 82, "a*": -1, "b*": -1, "C*": 1}, "sunlight_absorbed_by_an_opaque_piece_percent": 37, "daylight_through_a_10_nm_film_percent": 11, "width_of_hyperbolic_range_eV": 0.0, "absorption_of_a_small_sphere_in_water_um2_per_um3": {"400 to 700 nm": 8.4, "700 to 1350 nm": 4.3}, "mean_interband_ε2_from_800_to_2500_nm": 29}, "ground_state": {"method": "r²SCAN", "program": "dft", "energy_above_hull_meV_per_atom": 55, "magnetic_order": "ferromagnetic"}, "notes_on_the_results": {"notes": ["The free electrons' plasma energy is 6.29 eV (7.5 along a, 5.9 along b and 5.3 along c). The plasmon is given for light polarised along a, where the crystal conducts best. That polarisation's ε₁ first rises through zero at 1.75 eV, but with an ε₂ of 26 that is too damped to count as a plasmon. That polarisation has no plasmon up to 24 eV.", "Up to 8 eV, the mean ε₂ of the transitions between bands has a local peak of 35 at 2.2 eV. For light polarised along a, the ε₂ of the transitions between bands is already over 1 at 0.3 eV, the lowest energy that is looked at, so no onset is given.", "At 633 nm, depending on the polarisation, it reflects 58% along a, 60% along b and 58% along c, a contrast of 2 points.", "The absorption of a small sphere of it in water has no strong, clear peak between 0.5 and 5 eV, but rises to 44 μm² per μm³ by 5 eV. The sphere's plasmon needs ε₁ near −3.5 and a small ε₂.", "From 1.04 eV to 1.75 eV, ε₁ is negative for one polarisation and positive for another, and that is the widest of several such stretches. But to count as hyperbolic it has to be larger in size than ε₂ in both, and no such range is 0.05 eV wide. Within that stretch it comes nearest at 1.28 eV, where ε is −11 + 28i along a, 2.2 + 24i along b and 9.7 + 27i along c."]}, "run_times": {"this_property": ["r²SCAN single point with independent-particle optics (4 atoms, 3,744 k-points, 1,872-point k-mesh for the optics, 75 bands, k·p interpolation between the k-points, spin-polarised): 89 s on 16 vCPUs (Intel Xeon)."]}}